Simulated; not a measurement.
{"formula": "LuNiSi2", "space_group": "Cmcm", "property": "electric field gradients and quadrupole couplings", "method": {"name": "r²SCAN", "program": "our DFT code", "known_error": "In our tests on 74 crystals, 83 quadrupole couplings of various elements lay typically 10% from the measured ones, and within 25% four times in five, though small ones can be far off."}, "notes": ["The gradients are for atoms at rest. Vzz is the tensor's principal value of largest size. A coupling is the size of eQVzz/h, for the isotope's tabulated quadrupole moment Q (Stone, IAEA, INDC(NDS)-0833, 2021). A site's number counts its element's sites in the structure's order.", "Spin–orbit coupling is left out, which can move the gradients at and beside Lu. In our tests it moved some heavy elements' by next to nothing, and Bi's in Bi₂Se₃ by over half.", "The gradient at Ni is less sure than the known error says. In our repeats of gradients over 0.3 × 10²¹ V/m² that passed our other checks, our DFT code's and VASP's sizes differed by over a quarter at 17 of 48 sites of Ni and 12 of 44 of Ir, against 4% of all others."], "caution": "Some of these results are doubtful; see the notes after them.", "structure": {"cell": {"a": 3.861, "b": 16.457, "c": 3.881}, "sites": [["Lu", "4c", 0, 0.105, 0.25], ["Ni", "4c", 0, 0.3251, 0.25], ["Si", "4c", 0, 0.4601, 0.25], ["Si", "4c", 0, 0.7494, 0.25]], "relaxed_in": "r²SCAN", "starting_structure": "a calculated one from the Materials Project"}, "values": {"sites": {"Lu": {"Vzz_1e21_V_per_m2": 10.5, "asymmetry": 0.17, "Vzz_axis": "along b", "isotope": "175Lu", "quadrupole_coupling_size_MHz": 888, "highest_NQR_line_MHz": 190}, "Ni": {"Vzz_1e21_V_per_m2": 0.29, "asymmetry": 0.47, "isotope": "61Ni", "quadrupole_coupling_size_MHz": 1.14, "highest_NQR_line_MHz": 0.589}, "Si1": {"Vzz_1e21_V_per_m2": -2.07, "asymmetry": 0.9}, "Si2": {"Vzz_1e21_V_per_m2": -3.37, "asymmetry": 0.05}}}, "ground_state": {"method": "r²SCAN", "program": "our DFT code", "energy_above_hull_meV_per_atom": 0, "magnetic_order": "none"}, "notes_on_the_results": {"notes": ["At Ni, Si1 and Si2, a coarser mesh of k-points may change the gradient by up to a quarter, or by 0.04 × 10²¹ V/m² where it is small.", "Where the asymmetry is near 1, Vzz's sign and axis say little.", "The remaining notes are on the crystal's structure and ground state.", "Learned potentials relaxed some other structures of this formula and put them higher, and DFT didn't calculate them, so one may still be lower."]}, "run_times": {"this_property": ["Our DFT code, r²SCAN single point with electric field gradients, 2 runs (8 atoms): 19 s (1,600 k-points) and 24 s (3,264 k-points) on 16 vCPUs (AMD EPYC)."]}}